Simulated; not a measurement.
{"formula": "C19H13ClF2N2O2", "space_group": "P-1", "property": "Bader charges", "method": {"name": "r²SCAN+rVV10, with Bader's analysis of the density", "program": "our DFT code", "known_error": "In our tests on over 100 crystals, our DFT code's and VASP's mean charges of an element differed by 0.01 e in the median, and by about 0.3 e at most, in perchlorates, where our DFT code's match a calculation with all the electrons."}, "notes": ["Sites are numbered by element in the order of the structure's list, and are given only where an element's atoms differ by 0.05 e or more.", "A Bader charge is not an oxidation state: in a salt it's usually smaller, and in an alloy it also counts how the atoms share the space.", "Our own script averages the atoms' charges, and gives any maximum of the density on a bond between two like atoms of a non-metal or metalloid to those atoms.", "The remaining notes are on the crystal's structure and ground state.", "In a crystal of molecules, the gap in r²SCAN+rVV10 was typically 35 to 45% narrower than by G₀W₀ in our tests."], "values": {"mean_charges_e": {"C": 0.27, "H": 0.12, "O": -1.19, "N": -1.33, "Cl": -0.21, "F": -0.69}, "charges_of_unlike_sites_e": {"C1": -0.01, "C2": 0.03, "C3": 0.01, "C4": -0.03, "C5": 0.5, "C6": 0.51, "C7": 0.49, "C8": 0.47, "C9": 0.0, "C10": 0.03, "C11": -0.03, "C12": -0.01, "C13": -0.04, "C14": 0.52, "C15": 0.02, "C16": 1.57, "C17": 0.36, "C18": -0.02, "C19": 0.7, "H1": 0.13, "H2": 0.08, "H3": 0.08, "H4": 0.07, "H5": 0.1, "H6": 0.07, "H7": 0.1, "H8": 0.07, "H9": 0.08, "H10": 0.1, "H11": 0.09, "H12": 0.49, "H13": 0.1, "O1": -1.15, "O2": -1.23}, "mean_basin_volumes_Å3": {"C": 9.8, "H": 5.9, "O": 14.8, "N": 15.3, "Cl": 29.4, "F": 15.6}}, "structure": {"cell": {"a": 8.57, "b": 10.387, "c": 10.626, "alpha": 61.78, "beta": 79.26, "gamma": 71.67}, "sites": [["C", "2i", -0.0164, 0.2587, 0.2473], ["C", "2i", 0.0521, 0.3807, 0.1912], ["C", "2i", 0.0348, 0.1489, 0.1976], ["C", "2i", 0.079, 0.7229, 0.247], ["C", "2i", 0.1026, 0.6798, 0.3894], ["C", "2i", 0.1729, 0.3913, 0.0834], ["C", "2i", 0.1557, 0.1663, 0.089], ["C", "2i", 0.1827, 0.3072, 0.538], ["C", "2i", 0.2122, 0.7383, 0.1487], ["C", "2i", 0.2292, 0.2853, 0.0295], ["C", "2i", 0.2593, 0.6537, 0.4306], ["C", "2i", 0.2596, 0.14, 0.592], ["C", "2i", 0.2663, 0.0697, 0.5062], ["C", "2i", 0.3262, 0.0498, 0.7257], ["C", "2i", 0.3354, 0.9159, 0.5559], ["C", "2i", 0.3405, 0.311, 0.8975], ["C", "2i", 0.369, 0.7125, 0.1893], ["C", "2i", 0.3916, 0.67, 0.3323], ["C", "2i", 0.3969, 0.8375, 0.6922], ["H", "2i", 0.0105, 0.467, 0.2285], ["H", "2i", 0.0402, 0.2587, 0.7883], ["H", "2i", -0.0161, 0.0522, 0.2409], ["H", "2i", 0.1103, 0.7514, 0.6674], ["H", "2i", 0.192, 0.348, 0.613], ["H", "2i", 0.1936, 0.7706, 0.0384], ["H", "2i", 0.2178, 0.1363, 0.4004], ["H", "2i", 0.2434, 0.369, 0.4365], ["H", "2i", 0.2773, 0.6146, 0.5426], ["H", "2i", 0.3256, 0.0986, 0.7964], ["H", "2i", 0.3437, 0.858, 0.4919], ["H", "2i", 0.4631, 0.7777, 0.979], ["H", "2i", 0.5124, 0.6471, 0.3665], ["O", "2i", 0.0153, 0.3456, 0.5028], ["O", "2i", 0.278, 0.3665, 0.7817], ["N", "2i", 0.3941, 0.9, 0.776], ["N", "2i", 0.4971, 0.7302, 0.0826], ["Cl", "2i", 0.4849, 0.6443, 0.7582], ["F", "2i", 0.2359, 0.5115, 0.0234], ["F", "2i", 0.2052, 0.0646, 0.0354]], "relaxed_in": "r²SCAN+rVV10", "starting_structure": "a measured one from the Crystallography Open Database"}, "ground_state": {"method": "r²SCAN+rVV10", "program": "our DFT code", "energy_above_hull_meV_per_atom": 313, "magnetic_order": "none"}, "notes_on_the_results": {"notes": ["The basins leave out 3% of the cell, where the density is under 0.001 electrons per bohr³.", "The remaining notes are on the crystal's structure and ground state.", "Its volume ends 6% smaller than in the measured structure from which it began. The calculation leaves out thermal and zero-point expansion."]}, "run_times": {"this_property": ["Our DFT code, r²SCAN+rVV10 single point with Bader charges (78 atoms, 60 k-points): 62 s on 16 vCPUs (Intel Xeon)."]}}